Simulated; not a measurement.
{"formula": "CdZnSe2", "space_group": "P-4m2", "property": "point defect", "of": {"defect": "Li on Zn's site"}, "method": {"name": "HSE06 supercell at one k-point, with the atoms held where r²SCAN+rVV10 left them after a search in PBEsol, and corrected for its size", "program": "VASP 6.6.1, with our DFT code for the band gap and the permittivities, and pydefect 0.10.1 for the correction", "known_error": "Only two deep acceptors' levels were checked, which were 0.06 and 0.13 eV deeper than measured."}, "notes": ["Charges from +1 to −1 were calculated, in a supercell of 48 atoms whose images lie 11.0 Å apart. There, at one mean-value k-point, away from Γ, VASP relaxed seven defect structures with PBEsol, and then, with r²SCAN+rVV10, the best at each charge that the defect held. A relaxation stops, often at its first step in the second functional, once it is predicted to gain under 4 meV more in the first or 8 meV in the second, and that gain is counted. One that runs out of steps may have up to 50 meV left. The size correction (after Kumagai and Oba) uses a static permittivity of 9.6 to 9.8 by axis.", "Only the nearest neighbours are listed, so longer bonds may be left out.", "A shallow level's depth isn't the hybrid's own, since the model takes its mass and permittivity from the study in r²SCAN.", "The remaining notes are on the crystal's structure and ground state.", "The gap in r²SCAN+rVV10 is typically 20 to 30% too narrow, by our tests."], "values": {"host_band_gap_eV": 1.84, "stable_charges": [0, -1], "transition_levels": [{"charges": "0/-1", "above_valence_band_eV": 0.08, "below_conduction_band_eV": 1.76, "kind": "shallow acceptor"}]}, "structure": {"cell": {"a": 4.125, "c": 5.939}, "sites": [["Cd", "1a", 0, 0, 0], ["Zn", "1c", 0.5, 0.5, 0.5], ["Se", "2g", 0, 0.5, 0.2739]], "relaxed_in": "r²SCAN+rVV10", "starting_structure": "a calculated one from the Materials Project"}, "ground_state": {"method": "r²SCAN+rVV10", "program": "our DFT code", "energy_above_hull_meV_per_atom": 14, "magnetic_order": "none"}, "notes_on_the_results": {"notes": ["VASP then ran HSE06 on two of the defect's structures and on the perfect cell, with the atoms held. Those are the states that were stable in r²SCAN or might become so, and the hybrid hasn't tested any other charge. The valence-band top is the perfect cell's highest level, moved by r²SCAN's step from its k-point to the true top, and the gap of 1.8 eV is HSE06's by our DFT code.", "As the Fermi level rises through the gap, the defect's charge goes from 0 to −1. (0/−1) is shallow: no deeper state of its hole was found, and a hydrogen-like model with a calculated band mass of 0.58 free-electron masses binds it by roughly 0.083 eV. No positive state was found to be stable in the gap.", "Counting from the valence-band top, the study from r²SCAN+rVV10's energies, in the same gap, has (0/−1) shallow, about 0.083 eV from the valence-band top by a hydrogen-like model.", "At a charge of −1, it has 4 Se at 2.48 to 2.51 Å, where Zn had 4 Se at 2.46 Å.", "The remaining notes are on the crystal's structure and ground state.", "Another structure of this formula, one built by analogy in space group I-42d, lies 10 meV per atom below the crystal."]}, "run_times": {"this_property": ["Our DFT code, r²SCAN single point, 2 runs (4 atoms): 8 s (96 k-points) and 8 s (392 k-points) on 4 vCPUs (AMD EPYC).", "Our DFT code, r²SCAN single point with band energies, 3 runs (4 atoms): from 6 s (96 k-points, bands at 3 k-points) to 13 s (245 k-points, bands at 4 k-points) on 4 vCPUs, summing to 28 s.", "Our DFT code, HSE06 single point (4 atoms, 245 k-points): 20 s on 16 vCPUs (AMD EPYC).", "Our DFT code, r²SCAN DFPT Γ-point phonons, permittivity and Born charges with their ground state (4 atoms, 216 k-points, 1,000-point k-mesh for the density and further k-points of its own for the field's response): 3.3 min on 4 vCPUs (Intel Xeon).", "pydefect, finite-size charge corrections, 8 runs: 2 to 3 s each on 4 vCPUs (AMD EPYC), summing to 18 s.", "Its runs, timed or not, include those on the perfect crystal, and the semilocal search for the defect's structures."]}}